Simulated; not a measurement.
{"formula": "Tl2GeCl4", "space_group": "I4/mmm", "property": "spin–orbit splittings at the band edges", "method": {"name": "r²SCAN with spin–orbit coupling", "program": "dft", "known_error": "In our tests on 11 semiconductors with no atom heavier than tellurium, r²SCAN's split-off energies were typically 5% under the measured ones (in Carrier and Wei, arXiv:cond-mat/0403409), while its gaps are usually too narrow, and its spin splittings have had only one test against measurement (Sakano et al., arXiv:1205.3005)."}, "notes": ["The bands, and so the gap, were made self-consistent with spin–orbit coupling, with no atom moved.", "The crystal has an inversion, which with time reversal keeps every level twofold, so no band's spins are split.", "Coordinates of k are in the reciprocal axes of the conventional cell.", "The remaining notes are on the crystal's structure and ground state.", "Without spin–orbit coupling, the gap in r²SCAN+rVV10 of a halide of Tl or Pb is typically about 10% too narrow."], "structure": {"cell": {"a": 5.12, "c": 15.768}, "sites": [["Tl", "4e", 0, 0, 0.3583], ["Ge", "2a", 0, 0, 0], ["Cl", "4c", 0, 0.5, 0], ["Cl", "4e", 0, 0, 0.1673]], "relaxed_in": "r²SCAN+rVV10", "starting_structure": "a calculated one from the Open Quantum Materials Database"}, "values": {"r²SCAN_gap_without_the_coupling_eV": 1.49, "r²SCAN_gap_with_the_coupling_eV": 1.42, "valence_top_at": "zone-boundary point k = (0.5, 0.5, 0)", "conduction_bottom_at": "zone-boundary point k = (0.5, 0.5, 0)", "valence_spin_splitting_meV": 0, "valence_spin_splitting_coefficient_α_eV_Å": 0, "conduction_spin_splitting_meV": 0, "conduction_spin_splitting_coefficient_α_eV_Å": 0}, "ground_state": {"method": "r²SCAN+rVV10", "program": "dft", "energy_above_hull_meV_per_atom": 64, "magnetic_order": "none"}, "notes_on_the_results": {"notes": ["Without the coupling, neither edge is a threefold level that lies clear of the other bands, so no split-off energy is given."]}, "run_times": {"this_property": ["r²SCAN single point, 2 runs (7 atoms): 6 s (75 k-points) and 6 s (200 k-points) on 4 vCPUs (Intel Xeon).", "r²SCAN single point with band energies, 4 runs (7 atoms, 75 k-points): from 5 s (bands at 7 k-points) to 11 s (bands at 50 k-points) on 4 vCPUs (Intel Xeon), summing to 30 s.", "r²SCAN+SOC single point with band energies (7 atoms, 75 k-points, with a search for the band edges over many further k-points): 7 s on 16 vCPUs (Intel Xeon).", "Together these used 4.7 vCPU-minutes."]}}